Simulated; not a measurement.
{"material": "amorphous Hf₅₂Zr₃₁Si₁₇ oxide", "nominal_atomic_percent": {"Hf": 17.33, "O": 66.67, "Si": 5.67, "Zr": 10.33}, "how_its_cells_were_made": "The learned potential PET-MAD-S 1.6 cooled 6 melts of about 100 atoms (starting temperature 4200 to 4500 K) at 92 to 99 K/ps, with its pressure corrected to DFT's, to 45% of their starting temperature, and then to 300 K in a few ps. VASP, in r²SCAN+rVV10 without spin, then relaxed each glass's atoms and volume at 0 K. Springs kept the hot anions from pairing. So fast a quench leaves more disorder than a real glass has, and the composition may really crystallise or unmix.", "cell": "Number 6 of 6. One cell's values scatter about the glass's.", "atoms_in_the_cell": {"Hf": 17, "O": 66, "Si": 6, "Zr": 10}, "structure": {"method": "A learned potential's quench, last relaxed in r²SCAN+rVV10 by our DFT code.", "cubic_cell_side_angstrom": 10.735, "positions_angstrom": {"Hf": [[0.12, 6.72, 4.37], [5.62, 4.89, 3.15], [9.69, 1.0, 4.11], [9.38, 7.64, 9.97], [4.15, 10.15, 3.0], [1.17, 10.41, 2.37], [0.9, 10.09, 6.43], [3.3, 7.39, 3.91], [1.49, 7.08, 7.24], [3.2, 4.49, 5.48], [1.29, 2.77, 7.62], [8.49, 4.5, 4.78], [8.39, 3.03, 10.49], [9.21, 5.41, 7.76], [6.33, 5.4, 10.25], [3.47, 4.75, 8.83], [1.27, 2.64, 0.18]], "O": [[6.9, 3.59, 3.98], [7.57, 7.09, 10.69], [5.82, 0.29, 2.36], [0.93, 8.79, 1.34], [4.31, 4.34, 10.63], [7.33, 6.15, 3.86], [7.86, 1.14, 3.29], [0.0, 9.38, 8.26], [4.97, 0.06, 4.86], [7.34, 8.61, 2.52], [3.01, 6.77, 8.64], [7.92, 1.11, 0.13], [3.78, 3.24, 7.5], [4.57, 0.19, 8.44], [1.82, 2.84, 5.49], [2.46, 8.91, 7.06], [9.01, 0.07, 5.86], [2.75, 1.0, 3.48], [6.37, 9.64, 7.44], [1.42, 6.7, 2.78], [10.17, 3.61, 7.58], [3.17, 2.28, 0.63], [10.18, 4.82, 3.57], [2.4, 9.12, 3.61], [1.85, 1.26, 9.04], [9.3, 9.49, 10.63], [3.74, 5.36, 3.62], [10.5, 6.66, 0.54], [6.75, 1.87, 6.03], [5.18, 1.52, 10.46], [9.07, 3.62, 1.52], [5.53, 4.97, 8.45], [0.04, 6.51, 8.51], [7.23, 2.38, 8.53], [3.08, 9.14, 9.81], [8.48, 0.15, 8.38], [4.38, 8.14, 5.38], [2.04, 6.4, 5.29], [4.62, 8.17, 2.51], [3.17, 10.43, 1.35], [8.45, 7.44, 8.07], [7.66, 8.4, 5.2], [0.61, 10.67, 4.51], [10.16, 2.26, 9.82], [1.76, 3.8, 9.37], [0.09, 2.26, 2.94], [5.93, 5.91, 1.53], [5.08, 3.07, 2.28], [0.23, 8.17, 5.9], [2.46, 6.86, 0.41], [4.21, 2.6, 4.92], [4.91, 7.17, 10.22], [6.45, 9.71, 0.04], [8.26, 4.87, 9.51], [9.77, 10.53, 2.42], [9.48, 7.67, 3.43], [9.7, 5.84, 5.82], [7.73, 4.38, 6.67], [2.07, 4.97, 7.16], [5.12, 4.86, 5.71], [0.92, 4.15, 1.4], [2.73, 0.53, 6.17], [9.27, 2.69, 5.19], [0.87, 0.63, 0.53], [6.5, 3.54, 0.29], [0.07, 1.15, 7.28]], "Si": [[10.45, 3.74, 2.37], [7.91, 7.7, 3.78], [2.86, 1.63, 4.96], [3.34, 7.6, 10.01], [1.1, 7.2, 1.26], [4.81, 2.9, 0.62]], "Zr": [[8.72, 1.9, 7.05], [6.04, 1.67, 3.97], [10.37, 0.15, 9.55], [6.51, 0.37, 9.21], [7.88, 10.57, 1.65], [8.23, 9.16, 6.93], [3.34, 0.41, 10.14], [6.04, 8.01, 1.02], [4.4, 9.78, 6.57], [5.83, 3.45, 7.0]]}}, "density": {"method": "The volume that VASP's r²SCAN+rVV10 gave after the learned potential's quench.", "known_error": "It was 4% from the measured density (root mean square) in 45 oxide glasses and dense films.", "g_per_cm3": 6.94}, "thermal_conductivity": {"method": "Calculated by the harmonic theory of Allen and Feldman, in r²SCAN+rVV10 without spin, by our plane-wave PAW DFT code. That relaxed the cell's atoms again at its volume, to 0.003 eV/Å, and found its force constants by perturbation theory, at 500 eV and Γ. They were interpolated to 4×4×4 wavevectors, with the long-ranged forces of the Born charges. A mode's diffusivity sums its couplings to the others by the heat flux, and we gave that sum's delta function a Gaussian's standard deviation of 1.2 meV, which is four spacings of the lower half of the modes. The modes have Bose–Einstein statistics, and the structure is frozen at every temperature. Anharmonicity, the long free paths of sound waves, any electrons' heat and a film's interfaces are left out.", "known_error": "It usually reads low, and it failed its check on films. For about 55 bulk oxide glasses at room temperature, it gave a median 0.8 of the measured value, and 0.65 to 1.1 for eight in ten. About a quarter of those were measured as diffusivities, which we multiplied by our own heat capacities. For 19 oxide and nitride films the median was 0.8 too, but that range was 0.5 to 1.6, and it predicted the changes between one laboratory's films no better than assuming none. In–Zn and In–Ga–Zn oxides read 0.45 to 0.75, and no oxide of Hf or Zr could be checked. Other temperatures are nearly unchecked, and the cold values can be much lower still, as Si₃N₄'s was at 100 K.", "at_300_k_w_per_m_k": 0.789, "along_x_y_and_z_at_300_k_w_per_m_k": [0.805, 0.776, 0.787], "by_temperature_w_per_m_k": {"100 K": 0.393, "150 K": 0.54, "200 K": 0.651, "250 K": 0.731, "300 K": 0.789, "400 K": 0.863, "500 K": 0.904, "600 K": 0.929}}, "dielectric_response": {"method": "Perturbation theory in r²SCAN+rVV10 by our DFT code, on a shifted 2×2×2 mesh, with the ions' part from the harmonic modes at Γ. One soft mode can dominate that part in a cell.", "known_error": "These weren't themselves checked against measurements. In 356 oxide cells both constants were a median 2% above those of a method in VASP, whose static constant erred by about 25% against measured oxides. That one was 1.6 to 1.8 times too high for five of nine films with much La or Zr, and only 0.4 to 0.6 of the four highest measured constants, those of Nb₂O₅, SrTa₂O₆, LaLuO₃ and a bismuth borate.", "electronic_dielectric_constant": 4.08, "static_dielectric_constant": 17.1, "mean_born_charges_e": {"Hf": 4.93, "O": -2.38, "Si": 3.74, "Zr": 5.08}}, "run_times": ["r²SCAN+rVV10 relaxation, perturbation theory with a field and Allen–Feldman sums in our DFT code (99 atoms): 689 s on 16 vCPUs (AMD EPYC)."]}